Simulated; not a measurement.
{"formula": "Rb3Y3PuTe8", "space_group": "R-3m", "property": "electric field gradients and quadrupole couplings", "method": {"name": "r²SCAN+rVV10", "program": "dft", "known_error": "In our tests on 74 crystals, none a known magnet or with a U, 83 quadrupole couplings lay typically 10% from the measured ones, but small ones can be far off, and in four salts with nearly degenerate d orbitals Fe's Mössbauer splittings were mostly 1.6 to 3 times too large."}, "notes": ["The gradients are for atoms at rest. Vzz is the tensor's principal value of largest size. A coupling is the size of eQVzz/h, for the isotope's tabulated quadrupole moment Q (Stone, IAEA, INDC(NDS)-0833, 2021). A site's number counts its element's sites in the structure's order.", "Spin–orbit coupling is left out, which can move the gradients at and beside Pu and Te. In our tests it moved some heavy elements' by next to nothing, and Bi's in Bi₂Se₃ by over half.", "The remaining notes are on the crystal's structure and ground state.", "A partly filled 5f shell has several states in r²SCAN, and a calculation can end in one that is up to 0.1 eV per atom above the lowest, with another gap and another ranking of the magnetic orders.", "The ground state's band edges weren't searched for again with spin–orbit coupling, so its gap with that may be too wide. The ground state's two gaps alone don't show whether spin–orbit coupling has inverted the bands.", "With spin–orbit coupling a gap in r²SCAN+rVV10 is usually too narrow, unless the bands are inverted, so it needn't be nearer the real one than the gap without.", "r²SCAN+rVV10 can choose the wrong magnetic order, or give one to a crystal that really has none."], "caution": "The crystal's structure or ground state is in some doubt; see the notes after the results.", "values": {"sites": {"Rb": {"Vzz_1e21_V_per_m2": -3.33, "asymmetry": 0.41, "Vzz_axis": "along c", "isotope": "87Rb", "quadrupole_coupling_size_MHz": 10.8, "highest_NQR_line_MHz": 5.53}, "Y": {"Vzz_1e21_V_per_m2": -0.4, "asymmetry": 0.56}, "Pu": {"Vzz_1e21_V_per_m2": null}, "Te1": {"Vzz_1e21_V_per_m2": -0.32, "asymmetry": 0.75}, "Te2": {"Vzz_1e21_V_per_m2": 4.15, "asymmetry": 0.21}}}, "structure": {"cell": {"a": 8.873, "c": 25.683}, "sites": [["Rb", "9d", 0.5, 0, 0.5], ["Y", "9e", 0.5, 0, 0], ["Pu", "3a", 0, 0, 0], ["Te", "6c", 0, 0, 0.266], ["Te", "18h", 0.167, 0.833, 0.0668]], "relaxed_in": "r²SCAN+rVV10", "starting_structure": "a calculated one from the Alexandria database"}, "ground_state": {"method": "r²SCAN+rVV10", "program": "dft", "energy_above_hull_meV_per_atom": 44, "magnetic_order": "antiferromagnetic", "kind_of_order_is_decided_in_this_method": false}, "notes_on_the_results": {"notes": ["In 10²¹ V/m², Vzz comes out as −10.9 (asymmetry 0.36) at Pu. That isn't given as a value, since the f shell may be partly filled, and this calculation can't be relied on for which of its orbitals are filled.", "The gradients are those of the magnetic state, whose order, uneven filling of the orbitals or slight distortion can give a site a gradient or an asymmetry that the structure's symmetry forbids. Where it makes a site's atoms differ, the largest is given. Vzz runs from −0.40 to +0.30 at Y and from −3.67 to +4.15 at Te2. An NQR line leaves out the hyperfine field of that order, which would split it.", "The remaining notes are on the crystal's structure and ground state.", "The ground state's moments on plutonium are the spins alone, without the orbital moments that spin–orbit coupling brings. The real moments on plutonium, and their order, may be quite different, or they may vanish.", "In its magnetic order, a distortion strains the crystal by up to 0.3%, which is averaged out in the structure that is given.", "In r²SCAN+rVV10, a gap as narrow as this crystal's is often half the real one, or less."]}, "run_times": {"this_property": ["r²SCAN+rVV10 single point with electric field gradients (30 atoms, 36 k-points, spin-polarised): 4.5 min on 16 vCPUs (Intel Xeon)."]}}